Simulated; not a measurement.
{"step": "SiCl4* → SiCl3* + Cl*", "covered_by": "Ni*, 18 in the cell, or 15.6 a nm²", "face": "NiSi₂(111)", "about": "Part of a network of reactions for the thermal atomic layer deposition of NiSi2 on itself. The slab was cut from the crystal at rev-vdW-DF2's lattice (a = 5.437 Å), and is 10.9 Å thick, with its lowest 50% of atoms held and Si outermost. In rev-vdW-DF2 it had the lowest surface energy of 18 endings of 9 low-index faces that aren't polar, each in its smallest cell, at chemical potentials midway between those of the film's equilibria with its two neighbouring solids. In rev-vdW-DF2's tests of this slab with Cl, CO and an adatom, a finer k-mesh than the energies' moved an energy of adsorption by up to 0.02 eV (2.5%), a wider cell (where the site was the same) by 0.009 eV (1.1%), and more held layers by 0.01 eV (1.2%), where the percentages are of those energies' mean size.", "method": "Plane-wave PAW DFT in our DFT code. rev-vdW-DF2 made the structures and vibrations, from starts that learned potentials proposed, and r²SCAN+rVV10, optB88-vdW and RPBE are single points on those structures. optB88-vdW is close kin to rev-vdW-DF2, so their agreement shows little. RPBE has no dispersion, so it binds large fragments too weakly, to the slab and to each other. A star marks what is adsorbed. Energies are electronic, with no zero-point energy unless they say so. PET-MAD ran with D3 dispersion. The slab is Ni36Si72, with its lowest 54 atoms held, in a cell of 1.15 nm² by 30 Å, with a dipole correction. Its k-mesh is 2×2 shifted for structures and 3×3 shifted for energies, which are extrapolated from a Gaussian smearing of 0.2 eV. Each energy had a search for lower electronic states. rev-vdW-DF2's also tested for a magnet, and the other methods have spin only where it found one. But r²SCAN+rVV10, which favours magnets, was tried with spin on this layer in any case. In a bond or a structure the slab's atoms are marked (s) and the layer's (l), and z is from the slab's highest atom under the layer alone. Atoms count as bonded within 1.22 times the sum of their covalent radii plus 0.1 Å, and hollows of different stacking aren't told apart. Wavenumbers are with the slab held still, so by the reduced mass the stretch of a bond to one of its atoms is too low, by up to about half where that atom is much the lighter. The layer is held still too, so the stretch of a heavy atom's bond to one of its light atoms can be several times too low. The layer serves as the surface. Its atoms stay near their places in the lowest arrangement found in which all touch the slab, and none of the slab's moves by over about 1.8 Å. Each energy is taken against that layer alone. Whatever the equation names is added to the whole layer. Whether such a layer would form, or last at a process's temperature, isn't tested here. Each reactant and product is at its lowest found, in a cell of its own with the whole layer. But SiCl4* was sought by landing the free molecule, so a lower form may lie behind a barrier. A path may pass through such a form, and the values still count from the given one.", "the_layer_alone_in_rev-vdW-DF2": {"copies_by_their_bonds": {"Ni to 3 Ni and 4 Si": 9, "Ni to 1 Ni and 3 Si": 9}, "contacts_of_bonding_length_between_copies": {"Ni–Ni": 27}, "it_rebuilds_the_face": "It moves atoms of the slab by up to about 1.4 Å."}, "search": "The learned potential PET-MAD began 18 scans and 40 guesses with the bonds half made, and refined the lowest. DFT tried 2 of its lowest paths, and a lower one may exist. Moves between sites are taken to be faster than the step.", "known_errors": ["Against 15 barriers of small molecules on Ru, Rh, Ir and NiAl, derived from measurements (three are those of functionals that match molecular beams, one of them RPBE), the mean absolute error was 0.41 eV (46% of the mean size) in rev-vdW-DF2, 0.50 (55%) in r²SCAN+rVV10, 0.35 (39%) in optB88-vdW and 0.16 (18%) in RPBE. On average rev-vdW-DF2 put the 7 from the gas 0.56 eV (77%) too low, the 5 splittings on the surface 0.29 eV (31%) too low and the 3 recombinations 0.28 eV (22%) too high. In rev-vdW-DF2, 29 differences between them of over 0.2 eV (0.87 on average) were 58% off, and 86% had the right sign. So rev-vdW-DF2 missed our pass mark (0.2 eV and 25%, with differences under 50% off and 85% right in sign). RPBE met it. Trends between faces are barely tested. No measured case had a halogen, a precursor or a large ligand, or was on Mo or a silicide.", "That check is of clean faces. Among spectators only two values were checked, water's binding among O on Ru and CO's barrier to burning among O on Rh (with 0.44 of a layer, against the measured 0.5), and the mean absolute error was 0.18 eV (20% of the mean size) in rev-vdW-DF2, 0.33 (37%) in r²SCAN+rVV10, 0.18 (21%) in optB88-vdW and 0.27 (30%) in RPBE. These are too few for a pass.", "A lower arrangement may exist. A fragment that is no step's reactant has seldom had such a start.", "Of 161 random states and tops on covered faces, a search twice as long from another seed found one lower by over 0.1 eV for 29 (18%), by 1.12 eV at most, and only a higher one for 25. It found one for 1 of the 2 that had none.", "In 14 random cases with no spin in the narrower cells, VASP's r²SCAN+rVV10 gave the saddles' heights over their two ends within 0.008 eV of this program's on average (1.0% of their mean size), and 0.04 eV at worst."], "outcome": "The top is a saddle that was converged on DFT's forces, with a negative curvature along its mode. DFT relaxations from its two sides gave the structures before and after it. Those could stop at 0.05 eV/Å, so either may be a shelf and no true minimum. It's the highest point of a path of several stages, not all of which DFT followed.", "top_above_the_reactants_eV": {"covered": {"rev-vdW-DF2": 0.3, "r²SCAN+rVV10": 0.51, "optB88-vdW": 0.28, "RPBE": 0.26, "range": "0.25 eV, 74% of their mean size (0.23 eV without RPBE)"}, "clean": {"rev-vdW-DF2": 0.61, "r²SCAN+rVV10": 0.79, "optB88-vdW": 0.62, "RPBE": 1.05}}, "top_above_the_free_molecule_eV": {"covered": {"rev-vdW-DF2": -0.57, "r²SCAN+rVV10": -0.6, "optB88-vdW": -0.61, "RPBE": 0.57, "range": "1.18 eV, 201% of their mean size (0.04 eV without RPBE)", "signs": "differ, but only by RPBE's"}, "clean": {"rev-vdW-DF2": 0.21, "r²SCAN+rVV10": 0.37, "optB88-vdW": 0.1, "RPBE": 1.28}}, "top_above_the_products_eV": {"covered": {"rev-vdW-DF2": 1.35, "r²SCAN+rVV10": 1.51, "optB88-vdW": 1.3, "RPBE": 1.22, "range": "0.29 eV, 22% of their mean size (0.21 eV without RPBE)"}, "clean": {"rev-vdW-DF2": 1.67, "r²SCAN+rVV10": 1.95, "optB88-vdW": 1.69, "RPBE": 1.85}}, "reaction_energy_eV": {"covered": {"rev-vdW-DF2": -1.05, "r²SCAN+rVV10": -1.01, "optB88-vdW": -1.02, "RPBE": -0.96, "range": "0.09 eV, 9% of their mean size (0.04 eV without RPBE)", "signs": "agree"}, "clean": {"rev-vdW-DF2": -1.06, "r²SCAN+rVV10": -1.16, "optB88-vdW": -1.07, "RPBE": -0.8}}, "rise_of_the_top_from_the_clean_face_eV": {"rev-vdW-DF2": -0.78, "r²SCAN+rVV10": -0.97, "optB88-vdW": -0.71, "RPBE": -0.71, "range": "0.26 eV, 33% of their mean size (0.26 eV without RPBE)", "signs": "agree"}, "rates": {"about": "By transition-state theory, at kT/h over the highest in free energy of the top and the two sides, with no tunnelling, diffusion or count of equivalent paths. Where two fragments meet, a constant is per site, and is to be multiplied by both coverages. The adsorbate's atoms vibrate harmonically on a rigid slab, with imaginary modes and those under 50 cm⁻¹ raised to that, which understates the entropy of what is loosely bound. They leave out the layer's own vibrations and the entropy of its arrangements.", "°C": [200, 300, 400], "forward": {"rev-vdW-DF2_zero_point_change_to_the_top_eV": -0.04, "rev-vdW-DF2_prefactor_over_the_top_at_300_°C_per_s": "5.9e+12", "log10_rate_constant_per_s": {"rev-vdW-DF2": [10.0, 10.5, 10.9], "r²SCAN+rVV10": [7.8, 8.7, 9.3], "optB88-vdW": [10.2, 10.7, 11.0], "RPBE": [10.4, 10.9, 11.2], "range": [2.6, 2.2, 1.9], "range_without_RPBE": [2.4, 2.0, 1.7]}}, "backward": {"rev-vdW-DF2_zero_point_change_to_the_top_eV": -0.02, "rev-vdW-DF2_prefactor_over_the_top_at_300_°C_per_s": "9.2e+12", "log10_rate_constant_per_s": {"rev-vdW-DF2": [-1.2, 1.3, 3.0], "r²SCAN+rVV10": [-3.0, -0.2, 1.8], "optB88-vdW": [-0.7, 1.7, 3.4], "RPBE": [0.1, 2.4, 4.0], "range": [3.1, 2.6, 2.2], "range_without_RPBE": [2.3, 1.9, 1.6]}}, "from_the_gas": {"about": "Of an ideal gas that is trapped at every collision, and then either leaves or takes this step, on 15 sites a nm².", "collisions_per_site_and_s_at_10_Pa": [6200.0, 5600.0, 5200.0], "log10_chance_per_collision": {"rev-vdW-DF2": [0.0, 0.0, -0.1], "r²SCAN+rVV10": [0.0, 0.0, 0.0], "optB88-vdW": [0.0, 0.0, 0.0], "RPBE": [-9.7, -8.5, -7.6], "range": [9.7, 8.5, 7.6], "range_without_RPBE": [0.0, 0.0, 0.1]}}}, "in_rev-vdW-DF2": {"apart": {"SiCl4*": "Cl to 1 Ni (×3)", "Cl*": "Cl to 2 Ni", "SiCl3*": "Cl to 1 Ni (×2); Si to 1 Ni"}, "along_the_path": {"before": {"eV_against_the_top_on_the_structures_mesh": -0.01, "parting_Cl1–Si2_Å": 2.41, "bonded": "Cl to 1 Ni (×3); Si to 1 Si"}, "top": {"eV_against_the_top_on_the_structures_mesh": 0.0, "parting_Cl1–Si2_Å": 2.69, "bonded": "Cl to 1 Ni (×3); Si to 1 Si"}, "after": {"eV_against_the_top_on_the_structures_mesh": -1.29, "parting_Cl1–Si2_Å": 3.95, "bonded": "Cl to 2 Ni; Si to 1 Ni; Cl to 1 Ni (×2)"}}, "at_the_top": {"bonds_to_the_slab_Å": {"Cl1–Ni(l)": [2.23], "Si2–Si(s)": [2.41], "Cl4–Ni(l)": [2.35], "Cl5–Ni(l)": [2.29]}, "own_bonds_Å": {"Cl1–Si2": 2.69, "Si2–Cl3": 2.08, "Si2–Cl4": 2.19, "Si2–Cl5": 2.3}, "bader_charge_e": -0.88, "bader_charges_e": {"Cl1": -0.54, "Si2": 1.63, "Cl3": -0.7, "Cl4": -0.65, "Cl5": -0.61}, "work_function_eV": {"the_layer_alone": 4.96, "with_it": 5.46}, "wavenumbers_cm-1": "49i 36 44 52 66 115 142 143 167 194 209 239 276 391 529", "structure_Å": "Cl1 0.00 0.00 2.63; Si2 -2.65 -0.36 2.90; Cl3 -2.38 0.26 4.87; Cl4 -2.71 -2.54 3.00; Cl5 -4.87 0.26 2.84; Ni(l) -0.48 0.92 0.65; Si(s) -2.54 -0.15 0.50; Ni(l) -2.58 -2.49 0.66; Ni(l) -4.61 0.94 0.67"}}, "notes": ["SiCl4* is bound differently on the clean face (no bond to the slab), so the two faces' values are of unlike states.", "SiCl4* is taken as it lands from the gas, with no full bond from its Si to the slab. A form with one may be much lower, and may be the one in which it lands on another face.", "In RPBE the reactant lies above the free molecule at this structure, so barriers and rates from that state mean little there."], "run_times": ["a search for a fragment's layers with the learned potential PET-MAD (135 atoms): 3,081 s on 16 vCPUs (AMD EPYC).", "anneals by molecular dynamics, and relaxations with a learned potential, and not DFT (126 atoms): 50 s on one shared H100.", "relaxations with a learned potential, and not DFT (126 atoms): 1 s on one shared H100.", "rev-vdW-DF2 relaxation of a slab in our DFT code, 3 runs (126 atoms): 101 to 209 s each on 16 vCPUs (AMD EPYC, Intel Xeon).", "rev-vdW-DF2 single point on a slab in our DFT code, with a search for lower electronic states, 4 runs (126 to 131 atoms): 41 to 895 s each on 16 vCPUs (AMD EPYC, Intel Xeon).", "a search for a fragment's poses with the learned potential PET-MAD (131 atoms): 915 s on 16 vCPUs (AMD EPYC).", "a search for a step's saddles with the learned potential PET-MAD (131 atoms): 3,147 s on 16 vCPUs (Intel Xeon).", "rev-vdW-DF2 search for a saddle and its ends in our DFT code, with the learned potential PET-MAD choosing the steps (131 atoms): 1,446 s on 16 vCPUs (AMD EPYC).", "r²SCAN+rVV10 single point on a slab in our DFT code, with a search for lower electronic states, 2 runs (126 to 131 atoms): 452 to 526 s each on 16 vCPUs (Intel Xeon).", "optB88-vdW single point on a slab in our DFT code, with a search for lower electronic states, 2 runs (126 to 131 atoms): 57 to 110 s each on 16 vCPUs (AMD EPYC, Intel Xeon).", "RPBE single point on a slab in our DFT code, with a search for lower electronic states, 2 runs (126 to 131 atoms): 60 to 166 s each on 16 vCPUs (AMD EPYC, Intel Xeon).", "r²SCAN+rVV10 single point on a slab in our DFT code, with a search for lower electronic states, 2 runs (126 to 131 atoms): 729 to 1,307 s each on 32 vCPUs (AMD EPYC, Intel Xeon).", "rev-vdW-DF2 force constants of an adsorbate by finite differences in our DFT code (131 atoms): 1,032 s on 16 vCPUs (Intel Xeon)."]}